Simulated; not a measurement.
{"formula": "Ag2In2Bi", "space_group": "P4/mbm", "property": "electric field gradients and quadrupole couplings", "method": {"name": "r²SCAN", "program": "dft", "known_error": "In our tests on 74 crystals, 83 quadrupole couplings of various elements lay typically 10% from the measured ones, and within 25% four times in five, though small ones can be far off."}, "notes": ["The gradients are for atoms at rest. Vzz is the tensor's principal value of largest size. A coupling is the size of eQVzz/h, for the isotope's tabulated quadrupole moment Q (Stone, IAEA, INDC(NDS)-0833, 2021, and for Bi arXiv:2503.19488). The gradients are calculated with harder PAW data than usual, which can change the gradients at elements other than Bi by about a tenth.", "Spin–orbit coupling is left out, which can move the gradients at and beside In and Bi. In our tests it moved some heavy elements' by next to nothing, and Bi's in Bi₂Se₃ by over half."], "caution": "Some of these results are doubtful; see the notes after them.", "structure": {"cell": {"a": 8.208, "c": 3.475}, "sites": [["Ag", "4g", 0.1242, 0.6242, 0], ["In", "4h", 0.3285, 0.8285, 0.5], ["Bi", "2a", 0, 0, 0]], "relaxed_in": "r²SCAN", "starting_structure": "a calculated one from the Alexandria database"}, "values": {"sites": {"Ag": {"Vzz_1e21_V_per_m2": -2.7, "asymmetry": 0.89}, "In": {"Vzz_1e21_V_per_m2": 9.09, "asymmetry": 0.91, "isotope": "115In", "quadrupole_coupling_size_MHz": 170, "highest_NQR_line_MHz": 26.3}, "Bi": {"Vzz_1e21_V_per_m2": -3.44, "asymmetry": 0.0, "Vzz_axis": "along c (towards a neighbouring Bi)", "isotope": "209Bi", "quadrupole_coupling_size_MHz": 35.1, "highest_NQR_line_MHz": 5.86}}}, "ground_state": {"method": "r²SCAN", "program": "dft", "energy_above_hull_meV_per_atom": 143, "magnetic_order": "none"}, "notes_on_the_results": {"notes": ["At Bi, a coarser mesh of k-points changes the gradient by 22%.", "By Löwdin's projections, Bi's p orbital along the axis of Vzz holds 1.01 electrons, and the two across it 1.04 each on average. These counts move charge from anions to cations, so they compare only between sites with like neighbours, and to about 0.03 electron. In our tests an imbalance of under 0.2 electron followed the gradient poorly.", "At Ag and In, a coarser mesh of k-points may change the gradient by up to a quarter, or by 0.04 × 10²¹ V/m² where it is small.", "Where the asymmetry is near 1, Vzz's sign and axis say little."]}, "run_times": {"this_property": ["r²SCAN single point with electric field gradients (10 atoms, 1,600 k-points, 800 eV cutoff): 59 s on 16 vCPUs (Intel Xeon).", "r²SCAN single point with electric field gradients (10 atoms, 792 k-points, 800 eV cutoff): 2.4 min on 4 vCPUs (Intel Xeon).", "r²SCAN single point (10 atoms, 400 k-points): 49 s on 4 vCPUs (Intel Xeon).", "Together these used 29 vCPU-minutes."]}}